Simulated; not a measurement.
{"formula": "Pb2O(SO4)", "space_group": "C2/m", "property": "Seebeck coefficient against doping and temperature", "of": {"carriers": "holes"}, "method": {"name": "Boltzmann equation at a constant relaxation time, on r²SCAN's bands with spin–orbit coupling", "program": "The DFT code and BoltzTraP2 26.3.1", "known_error": "In our only tests with gaps over 1 eV in r²SCAN, on three oxides and TiCoSb, whose gaps reach 2.2 eV, it fell short of all 14 measured coefficients, typically by a third."}, "notes": ["BoltzTraP2 interpolated the bands from 256 k-points that symmetry leaves distinct, and misses further points near the edges by about 1 meV.", "Each mass is that of one parabolic band with as many holes and the same conductivity or Seebeck coefficient.", "The values without an axis are for grains of all orientations side by side. In so low a symmetry the axes are the conductivity's principal ones, which are found anew at each doping and temperature.", "While one sign of carrier conducts, the coefficient depends on how the relaxation time changes with energy, and not on its length. The second set of values has scattering in proportion to the density of states, which in doped crystals missed measurements by more, nearly always falling short, and sometimes had the wrong sign.", "Doping only moves the Fermi level in the static crystal's bands, which is crude at 10²¹ per cm³. Phonon drag and polarons are left out, and whether the crystal can be so doped or so heated isn't calculated.", "The remaining notes are on the crystal's structure and ground state.", "The gap in r²SCAN is typically 20 to 30% too narrow, by our tests.", "With spin–orbit coupling a gap in r²SCAN is usually too narrow, so it needn't be nearer the real one than the gap without."], "caution": "Some of these results are doubtful; see the notes after them.", "values": {"net_doping_per_cm3": [1e+18, 1e+19, 1e+20, 1e+21], "seebeck_coefficient_microvolt_per_K": {"300 K": [714, 515, 318, 125], "600 K": [777, 578, 380, 184], "900 K": [809, 611, 413, 215]}, "seebeck_coefficient_with_scattering_by_density_of_states_microvolt_per_K": {"300 K": [664, 467, 274, 109], "600 K": [763, 565, 368, 182], "900 K": [810, 612, 414, 221]}, "seebeck_coefficient_by_axis_microvolt_per_K": {"best conducting": {"300 K": [700, 502, 304, 102], "600 K": [793, 594, 396, 200], "900 K": [823, 624, 426, 227]}, "second": {"300 K": [729, 530, 333, 140], "600 K": [756, 558, 360, 165], "900 K": [797, 598, 400, 206]}, "third": {"300 K": [718, 519, 324, 143], "600 K": [783, 585, 386, 187], "900 K": [804, 606, 407, 206]}}, "conductivity_over_relaxation_time_1e18_per_ohm_m_s": {"300 K": [0.01, 0.1, 1.0, 9.0], "600 K": [0.0082, 0.082, 0.81, 7.5], "900 K": [0.0072, 0.072, 0.71, 6.8]}, "conductivity_over_relaxation_time_by_axis_1e18_per_ohm_m_s": {"best conducting": {"300 K": [0.014, 0.14, 1.3, 11], "600 K": [0.0096, 0.096, 0.96, 9.3], "900 K": [0.009, 0.09, 0.9, 8.8]}, "second": {"300 K": [0.01, 0.1, 1.0, 10], "600 K": [0.0094, 0.094, 0.93, 8.1], "900 K": [0.0076, 0.076, 0.76, 7.0]}, "third": {"300 K": [0.0063, 0.063, 0.62, 5.7], "600 K": [0.0055, 0.055, 0.54, 5.2], "900 K": [0.0048, 0.048, 0.48, 4.5]}}, "fermi_level_below_the_valence_band_top_eV": {"300 K": [-0.15, -0.09, -0.03, 0.05], "600 K": [-0.36, -0.24, -0.12, 0.02], "900 K": [-0.58, -0.4, -0.22, -0.03]}, "conductivity_mass_in_electron_masses": {"300 K": [2.8, 2.8, 2.8, 3.1], "600 K": [3.4, 3.4, 3.5, 3.7], "900 K": [3.9, 3.9, 4.0, 4.2]}, "seebeck_mass_in_electron_masses": {"300 K": [5.5, 5.5, 5.5, 4.8], "600 K": [4.5, 4.5, 4.5, 4.2], "900 K": [3.9, 3.8, 3.8, 3.6]}, "highest_power_factor_over_relaxation_time_1e10_W_per_m_K2_s": {"300 K": 16, "600 K": 26, "900 K": 31}, "doping_at_that_power_factor_per_cm3": {"300 K": 5e+20, "600 K": 1e+21, "900 K": 1e+21}, "seebeck_coefficient_at_that_power_factor_microvolt_per_K": {"300 K": 179, "600 K": 184, "900 K": 215}, "gap_of_these_bands_eV": 3.45}, "structure": {"cell": {"a": 13.809, "b": 5.704, "c": 7.077, "beta": 115.48}, "sites": [["Pb", "4i", 0.0265, 0, 0.2723], ["Pb", "4i", 0.3538, 0, 0.8957], ["S", "4i", 0.3315, 0, 0.3418], ["O", "4g", 0, 0.2471, 0], ["O", "4i", 0.2146, 0, 0.2871], ["O", "4i", 0.3946, 0, 0.5722], ["O", "8j", 0.1429, 0.2882, 0.7504]], "relaxed_in": "r²SCAN", "starting_structure": "a measured one from the Crystallography Open Database"}, "ground_state": {"method": "r²SCAN", "program": "dft", "energy_above_hull_meV_per_atom": 0, "magnetic_order": "none"}, "notes_on_the_results": {"notes": ["The bands have a gap of 3.45 eV, against a gap of 3.61 eV without spin–orbit coupling.", "Within 0.3 eV of their top, the valence bands have maxima at a point near k = (1, 0.36, −0.5) (2 valleys), at a point near k = (0.01, 0.57, 0) (2 valleys, 0.02 eV lower) and at a point near k = (0.54, 0.46, −0.18) (2 valleys, 0.14 eV lower). Here k is in the reciprocal axes of the conventional cell. Valleys with a barrier of under 15 meV between them count as one.", "The highest power factor is sought among the dopings of 10¹⁷ to 10²¹ per cm³ that give the coefficient the carriers' own sign, and leave the Fermi level within 0.5 eV of the gap. At 600 and 900 K it is still rising at one of those limits."]}, "run_times": {"this_property": ["r²SCAN+SOC single point with band energies, 3 runs (16 atoms, 48 k-points): from 16 s (bands at 32 k-points) to 52 s (bands at 214 k-points) on 16 vCPUs (AMD EPYC), summing to 93 s.", "BoltzTraP2, band interpolation and Boltzmann transport (16 atoms, 13 bands, 256 irreducible k-points): 7 s on 4 vCPUs (AMD EPYC).", "BoltzTraP2, band interpolation and search for valleys (16 atoms, 13 bands, 256 irreducible k-points): 3 s on 4 vCPUs (AMD EPYC).", "Together these used 25 vCPU-minutes."]}}